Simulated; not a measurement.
{"formula": "Cs3Rb2NpF9", "space_group": "P-3m1", "property": "electric field gradients and quadrupole couplings", "method": {"name": "r²SCAN+U (U = 1 eV on Np)", "program": "dft", "known_error": "In our tests on 74 crystals, none a known magnet or with a U, 83 quadrupole couplings lay typically 10% from the measured ones, but small ones can be far off, and in four salts with nearly degenerate d orbitals Fe's Mössbauer splittings were mostly 1.6 to 3 times too large."}, "notes": ["The gradients are for atoms at rest. Vzz is the tensor's principal value of largest size. A coupling is the size of eQVzz/h, for the isotope's tabulated quadrupole moment Q (Stone, IAEA, INDC(NDS)-0833, 2021). A site's number counts its element's sites in the structure's order.", "Spin–orbit coupling is left out, which can move the gradients at and beside Np. In our tests it moved some heavy elements' by next to nothing, and Bi's in Bi₂Se₃ by over half.", "The gradients are those of the magnetic state, whose order, uneven filling of the orbitals or slight distortion can give a site a gradient or an asymmetry that the structure's symmetry forbids. Where it makes a site's atoms differ, the largest is given. An NQR line leaves out the hyperfine field of that order, which would split it.", "The remaining notes are on the crystal's structure and ground state.", "The ground state's moments on neptunium are the spins alone, without the orbital moments that spin–orbit coupling brings. The real moments on neptunium, and their order, may be quite different, or they may vanish.", "With spin–orbit coupling a gap in r²SCAN+U is usually too narrow, so it needn't be nearer the real one than the gap without.", "r²SCAN+U can choose the wrong magnetic order, or give one to a crystal that really has none."], "caution": "Some of these results are doubtful; see the notes after them.", "values": {"sites": {"Cs1": {"Vzz_1e21_V_per_m2": 3.77, "asymmetry": 0.0, "isotope": "133Cs", "quadrupole_coupling_size_MHz": 0.312, "highest_NQR_line_MHz": 0.067}, "Cs2": {"Vzz_1e21_V_per_m2": -4.02, "asymmetry": 0.0, "isotope": "133Cs", "quadrupole_coupling_size_MHz": 0.333, "highest_NQR_line_MHz": 0.071}, "Rb": {"Vzz_1e21_V_per_m2": -0.29, "asymmetry": 0.0, "Vzz_axis": "along c", "isotope": "87Rb", "quadrupole_coupling_size_MHz": 0.936, "highest_NQR_line_MHz": 0.468}, "Np": {"Vzz_1e21_V_per_m2": null}, "F1": {"Vzz_1e21_V_per_m2": -1.75, "asymmetry": 0.91}, "F2": {"Vzz_1e21_V_per_m2": 2.25, "asymmetry": 0.04}}}, "structure": {"cell": {"a": 7.086, "c": 8.773}, "sites": [["Cs", "1a", 0, 0, 0], ["Cs", "2d", "1/3", "2/3", 0.2292], ["Rb", "2d", "1/3", "2/3", 0.8045], ["Np", "1b", 0, 0, 0.5], ["F", "3e", 0.5, 0, 0], ["F", "6i", 0.1404, 0.8596, 0.6498]], "relaxed_in": "r²SCAN+U (U = 1 eV on Np)", "starting_structure": "a calculated one from the Alexandria database"}, "ground_state": {"method": "r²SCAN+U", "program": "dft", "energy_above_hull_meV_per_atom": 56, "magnetic_order": "ferromagnetic", "kind_of_order_is_decided_in_this_method": false}, "notes_on_the_results": {"notes": ["In 10²¹ V/m², Vzz comes out as −22.0 (asymmetry 0.00) at Np. That isn't given as a value, since the f shell may be partly filled, and this calculation can't be relied on for which of its orbitals are filled.", "Where the asymmetry is near 1, Vzz's sign and axis say little.", "The remaining notes are on the crystal's structure and ground state.", "The magnetic order is undecided, since the lowest states are too close to rank with confidence. The spins lie 7.1 Å or more apart and hardly couple, so they would be paramagnetic at all but the lowest temperatures.", "The electrons with a U may settle in several states, and this is the lowest that a search found in this cell."]}, "run_times": {"this_property": ["r²SCAN+U single point with electric field gradients (15 atoms, 144 k-points, spin-polarised): 31 s on 16 vCPUs (Intel Xeon)."]}}